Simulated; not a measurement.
{"formula": "Ca(SCN)2", "space_group": "C2/c", "property": "point defect", "of": {"defect": "interstitial N"}, "method": {"name": "r²SCAN supercell at one k-point, searched from several starting structures in PBEsol, corrected for its size, and set against HSE06's band edges", "program": "VASP 6.6.1, with our DFT code for the band edges and the permittivity, and pydefect 0.10.1 for the correction"}, "notes": ["Charges from +3 to −3 were calculated, in a supercell of 56 atoms whose images lie 10.1 Å apart. There, at one mean-value k-point, away from Γ, VASP relaxed 25 defect structures with PBEsol, and then, with r²SCAN, the best at each charge that the defect held. A relaxation stops, often at its first step in the second functional, once it is predicted to gain under 4 meV more in the first or 8 meV in the second, and that gain is counted. One that runs out of steps may have up to 50 meV left. The size correction (after Kumagai and Oba) uses a static permittivity of 5.7 to 8.6 by axis.", "The remaining notes are on the crystal's structure and ground state.", "The gap in r²SCAN is typically 20 to 30% too narrow, by our tests."], "caution": "Some of these results are doubtful; see the notes after them.", "structure": {"cell": {"a": 9.754, "b": 6.404, "c": 7.761, "beta": 90.29}, "sites": [["Ca", "4e", 0, 0.0883, 0.25], ["C", "8f", 0.1162, 0.3599, 0.8979], ["N", "8f", 0.0566, 0.2128, 0.95], ["S", "8f", 0.2006, 0.4426, 0.3233]], "relaxed_in": "r²SCAN", "starting_structure": "a measured one from the Crystallography Open Database"}, "values": {"host_band_gap_eV": 4.6, "stable_charges": [1, 0, -1, -2, -3], "transition_levels": [{"charges": "+1/0", "above_valence_band_eV": 1.21, "below_conduction_band_eV": 3.39}, {"charges": "0/-1", "above_valence_band_eV": 2.29, "below_conduction_band_eV": 2.3}, {"charges": "-1/-2", "above_valence_band_eV": 2.55, "below_conduction_band_eV": 2.04}, {"charges": "-2/-3", "above_valence_band_eV": 3.86, "below_conduction_band_eV": 0.74}], "formation_energy_with_fermi_level_at_valence_band_top_eV": {"+2": 2.41, "+1": 2.3, "0": 3.5, "-1": 5.79, "-2": 8.35, "-3": 12.21}, "formation_energy_with_fermi_level_in_mid_gap_eV": 3.5, "growth_for_these_energies": {"chemical_potentials_from_elements_at_0_K_eV": {"N": 0.0}, "in_equilibrium_with": ["the phases into which the crystal would decompose, in its place"]}, "unpaired_electrons": {"+1": 0, "0": 1, "-1": 0, "-2": 1, "-3": 0}, "capture_of_a_carrier": {"charge_before": 0, "captures": "electron", "zero_phonon_line_eV": 2.3, "relaxation_energy_eV": 0.56, "mean_phonon_energy_meV": 75, "huang_rhys_factor": 7.4, "classical_barrier_to_nonradiative_capture_eV": 1.38, "emission_peak_if_radiative_eV": 1.75, "emission_width_at_300_K_eV": 0.51}}, "ground_state": {"method": "r²SCAN", "program": "our DFT code", "energy_above_hull_meV_per_atom": 193, "magnetic_order": "none"}, "notes_on_the_results": {"notes": ["Aligned by the mean electrostatic potential, HSE06's valence-band top lies 0.38 eV below r²SCAN's, and its conduction-band bottom 0.37 eV above r²SCAN's, whose gap is 3.84 eV with the supercell's settings. Unless it is said below, a deep level stays put while those edges move, so its depth changes by that edge's shift.", "At a charge of −3, it has 1 C at 1.20 Å, and one S atom has moved 1.4 Å away from it. At a charge of −2, with one unpaired electron and 81% of the atoms' spin on one S and one N, it has 1 C at 1.21 Å, and one S atom has moved 1.3 Å away from it. At a charge of −1, it has 1 C at 1.19 Å and 1 N at 1.24 Å, and one S atom has moved 0.8 Å away from it. At a charge of 0, with one unpaired electron and 53% of the atoms' spin on one N, it has 1 C at 1.19 Å and 1 N at 1.23 Å, and one S atom has moved 0.8 Å away from it. At a charge of +1, it has 2 S at 1.66 to 1.70 Å, and 2 S atoms have moved 0.8 to 0.9 Å off their sites.", "By these energies the crystal can't form from N₂ at 1000 K and 1 bar (−1.03 eV for N), so, of the growths that its competing phases allow, the one that needs the least of that gas is taken, whether or not it is the best. These energies put the crystal 188 meV per atom above its competing phases of other formulas, so it is taken as level with them, which narrows the chemical potentials' range or fixes them.", "At a charge of 0 the defect can capture an electron from the conduction-band bottom, which frees 2.30 eV. The atoms then move, by 2.1 amu^½ Å in mass-weighted distance, and give 0.56 eV to phonons, so the emission peaks at 1.75 eV. Of that relaxation, 0.27 eV is the correction for the cell's size, mostly for the ions' polarisation beyond it. The motion and its forces are only those within the cell. By the forces that set off that motion, the phonons' mean energy is 75 meV, and so the Huang–Rhys factor is 7.4. That makes the band 0.48 eV wide at half its height in the cold, and 0.51 eV at 300 K. The two states' parabolas cross 1.4 eV up, which is the classical barrier to capture without light. Any error in HSE06's gap passes into these energies. Stiff modes rule the phonons' mean energy, so the Huang–Rhys factor is a lower bound. The electron is taken from its band's edge, though by this method it first traps itself in this crystal, by 0.67 eV, which would lower the zero-phonon line by as much. In our tests in GaN, this method's emission peaks were 0.15 to 0.9 eV too low.", "These numbers aren't settled, and are only for information. With the Fermi level at the valence-band top, the formation energy came out at 3.34 eV at a charge of +3.", "With the Fermi level less than 0.53 eV below the conduction-band bottom its energy is below zero, so it would form until it had pushed the Fermi level back. No growth is in equilibrium with so unstable a crystal. Its own atoms' chemical potentials are on average 0.19 eV higher than those that are used, and one element's may be many times that, which would shift the formation energies, but not the levels.", "The size correction reaches 1.9 eV, so the energy at a charge of −3 is less sure. By this method, the last electron at a charge of −3 is bound hardly more deeply, if at all, than one that traps itself in the perfect crystal, which gains 0.67 eV with its self-interaction avoided. So it may belong or pass to the host, and that charge may not be stable. Each charge's spin was chosen at a k-point that splits degenerate levels, and in PBEsol unless another came close there, so a higher one may be the true one. Only its likeliest places were calculated, so a lower one may have been missed. Only the nearest neighbours are listed, so longer bonds may be left out. HSE06 often makes so wide a gap too narrow, by a few tenths of an eV or, in the widest, by over 2 eV, so levels may lie further from one edge or both than is given, and one just inside the true gap may be missed. The edges' error also passes into the formation energies of charged states, and of those with a shallow or localised carrier."], "on_the_method": {"known_error": "This sort of defect wasn't checked systematically, but donors' levels deeper than 0.1 eV were 0.4 eV from measured ones on average, and anion vacancies' 0.6 eV; formation energies were 0.5 eV off for Schottky and Frenkel pairs, nearly all in halides, and a like calculation of neutral oxygen vacancies was 0.8 eV off."}}, "run_times": {"this_property": ["Our DFT code, r²SCAN single point (14 atoms, 48 k-points): 9 s on 4 vCPUs (Intel Xeon Platinum 8488C).", "Our DFT code, HSE06 single point with band energies (14 atoms, 24 k-points, bands at 7 k-points): 73 s on 16 vCPUs (AMD EPYC).", "Our DFT code, r²SCAN single point with band energies (14 atoms, 75 k-points, bands at 4 k-points): 12 s on 4 vCPUs (AMD EPYC).", "Our DFT code, r²SCAN DFPT Γ-point phonons, permittivity and Born charges with their ground state (14 atoms, 48 k-points, further k-points of its own for the field's response): 26 s on 16 vCPUs (AMD EPYC).", "pydefect, finite-size charge corrections, 32 runs: 2 to 4 s each on 4 vCPUs, summing to 81 s.", "Its runs, timed or not, include those on the perfect crystal, and any on an element, but not those behind its hull of competing phases."]}}